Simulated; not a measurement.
{"formula": "BiInO2", "space_group": "P6_3/mmc", "property": "vacancy", "of": {"defect": "O vacancy", "charge": 0}, "method": {"name": "r²SCAN supercell, relaxed in a fixed cell", "program": "dft", "known_error": "In 25 pure metals the vacancy's energy was 0.3 eV from the measured one on average and up to 1.1 eV off, and O's in twelve oxides 0.8 eV and up to 1.9; no alloy or metallic compound was checked, and of magnetic compounds only two oxides, whose O vacancies were 0.3 and 0.9 eV too high."}, "notes": ["It is in a supercell of 72 atoms that repeats every 10.0 Å.", "Its cell was run without spin, so no moment was looked for.", "In the compound the chemical potential of O is at most its element's, and wherever it is lower, the vacancy costs less by as much.", "The values leave out spin–orbit coupling."], "structure": {"cell": {"a": 3.347, "c": 13.818}, "sites": [["Bi", "2c", "1/3", "2/3", 0.25], ["In", "2a", 0, 0, 0], ["O", "4f", "1/3", "2/3", 0.0779]], "relaxed_in": "r²SCAN", "starting_structure": "a calculated one from the Alexandria database"}, "values": {"formation_energy_with_its_atom_put_in_its_element_eV": 3.79, "the_same_with_no_atom_moved_eV": 4.09, "element_as": "O₂ molecules", "change_of_net_moment_muB": null}, "ground_state": {"method": "r²SCAN", "program": "dft", "energy_above_hull_meV_per_atom": 67, "magnetic_order": "none"}, "notes_on_the_results": {"notes": ["Relaxing moves the nearest atoms: 3 In by 0.02 Å outwards; 1 Bi by 0.81 Å inwards. The distances that shorten by 0.4 Å or more, to under 3.6 Å, are 3 Bi–In from 3.96 to 3.27 Å.", "A learned potential (PET-OMat) gave DFT its first guess, and found no other low minimum by pushing the atoms around this vacancy. From the undistorted crystal, DFT reached the same energy.", "The remaining notes are on the crystal's structure and ground state.", "Spin–orbit coupling takes the ground state's density of states at the Fermi level from 0.13 to 0.16 per eV per atom."]}, "run_times": {"this_property": ["The learned potential PET-OMat, relaxations of a supercell with a vacancy (71 atoms, 1 defect position): 44 s on 16 vCPUs (AMD EPYC).", "r²SCAN relaxation in a fixed cell, 3 runs (18 k-points): from 62 s (72 atoms, 5 steps) to 75 s (71 atoms, 9 steps) on 16 vCPUs, summing to 3.5 min.", "r²SCAN single point, 2 runs (8 atoms): 6 s (162 k-points) and 18 s (1,620 k-points) on 4 vCPUs (Intel Xeon 6975P-C).", "r²SCAN single point, 2 runs (71 atoms): 30 s (18 k-points) and 3.0 min (180 k-points) on 16 vCPUs.", "Together these used 2.1 vCPU-hours.", "Its runs, timed or not, include those on the perfect crystal, but not any shared ones behind its element's energy."]}}